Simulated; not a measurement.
{"formula": "Ca3AsCl3", "space_group": "Pm-3m", "property": "point defect", "of": {"defect": "C on As's site"}, "method": {"name": "HSE06 supercell at one k-point, with the atoms held where r²SCAN+rVV10 left them after a search in PBEsol, and corrected for its size", "program": "VASP 6.6.1, with our DFT code for the band gap and the permittivities, and pydefect 0.10.1 for the correction", "known_error": "Only two deep acceptors' levels were checked, which were 0.06 and 0.13 eV deeper than measured."}, "notes": ["Each charge's spin was chosen in PBEsol, at a k-point that splits degenerate levels, so a higher one may be the true one. Only the nearest neighbours are listed, so longer bonds may be left out.", "The remaining notes are on the crystal's structure and ground state.", "The gap in r²SCAN+rVV10 is typically 20 to 30% too narrow, by our tests."], "caution": "Some of these results are doubtful; see the notes after them.", "values": {"host_band_gap_eV": 2.73, "stable_charges": [1, 0, -1], "transition_levels": [{"charges": "+1/0", "above_valence_band_eV": 0.35, "below_conduction_band_eV": 2.38}, {"charges": "0/-1", "above_valence_band_eV": 1.16, "below_conduction_band_eV": 1.57}]}, "structure": {"cell": {"a": 5.716}, "sites": [["Ca", "3c", 0, 0.5, 0.5], ["As", "1b", 0.5, 0.5, 0.5], ["Cl", "3d", 0.5, 0, 0]], "relaxed_in": "r²SCAN+rVV10", "starting_structure": "a calculated one from the Materials Project"}, "ground_state": {"method": "r²SCAN+rVV10", "program": "our DFT code", "energy_above_hull_meV_per_atom": 0, "magnetic_order": "none"}, "notes_on_the_results": {"notes": ["Charges from +1 to −1 were calculated, in a supercell of 56 atoms whose images lie 11.4 Å apart. There, at one k-point, VASP relaxed seven defect structures with PBEsol, and then, with r²SCAN+rVV10, the best at each charge that the defect held. A relaxation stops, often at its first step in the second functional, once it is predicted to gain under 4 meV more in the first or 8 meV in the second, and that gain is counted. One that runs out of steps may have up to 50 meV left. The size correction (after Kumagai and Oba) uses a static permittivity of 9.4.", "VASP then ran HSE06 on three of the defect's structures and on the perfect cell, with the atoms held. Those are the states that were stable in r²SCAN or might become so, and the hybrid hasn't tested any other charge. The valence-band top is the perfect cell's highest level, moved by r²SCAN's step from its k-point to the true top, and the gap of 2.7 eV is HSE06's by our DFT code.", "As the Fermi level rises through the gap, the defect's charge goes from +1 to 0, then −1. (+1/0) lies 0.35 eV above the valence-band top and 2.38 eV below the conduction-band bottom. (0/−1) lies 1.16 eV above the valence-band top and 1.57 eV below the conduction-band bottom.", "Counting from the valence-band top, the study from r²SCAN+rVV10's energies, in the same gap, has (+1/0) at 0.28 eV; (0/−1) at 1.12 eV.", "At a charge of −1, it has 6 Ca at 2.60 Å, where As had 6 Ca at 2.86 Å. At a charge of 0, with one unpaired electron and 79% of the atoms' spin on one C, it has 6 Ca at 2.70 to 2.73 Å, where As had 6 Ca at 2.86 Å. At a charge of +1, with two unpaired electrons and 83% of the atoms' spin on one C, it has 6 Ca at 2.82 Å, where As had 6 Ca at 2.86 Å.", "HSE06 often makes so wide a gap too narrow, by a few tenths of an eV or, in the widest, by over 2 eV, so levels may lie further from one edge or both than is given, and one just inside the true gap may be missed."]}, "run_times": {"this_property": ["Our DFT code, r²SCAN single point, 2 runs (7 atoms): 3 s (54 k-points) and 5 s (256 k-points) on 4 vCPUs (Intel Xeon).", "Our DFT code, r²SCAN single point with band energies, 3 runs (7 atoms): from 3 s (54 k-points, bands at 3 k-points) to 6 s (54 k-points, bands at 36 k-points) on 4 vCPUs (Intel Xeon), summing to 13 s.", "Our DFT code, HSE06 single point (7 atoms, 54 k-points): 40 s on 16 vCPUs (Intel Xeon).", "Our DFT code, r²SCAN DFPT Γ-point phonons, permittivity and Born charges with their ground state (7 atoms, 5×5×5 k-mesh, 6×6×6 k-mesh for the field's response in a reduced basis): 52 s on 16 vCPUs (Intel Xeon).", "pydefect, finite-size charge corrections, 9 runs: 2 s each on 4 vCPUs (AMD EPYC), summing to 18 s.", "Its runs, timed or not, include those on the perfect crystal, and the semilocal search for the defect's structures."]}}